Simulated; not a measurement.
{"formula": "BiCuCr2O8", "space_group": "I-4m2", "property": "band gap", "method": {"name": "HSE06, without phonons or spin–orbit coupling, but for the values that name the coupling", "program": "dft", "known_error": "In our tests on eight compounds of Cr, Fe, Co or Ni without moments, HSE06's gap was always wider than the measured one, by 0.5 to 2.3 eV, about as much as it lay above plain r²SCAN's."}, "notes": ["HSE06's band edges were sought on its k-mesh, at points where the ground state's bands lie at or near their edges, and where its own levels pointed to a narrower gap. So a place that symmetry doesn't fix is usually taken from those bands, and is only rough.", "The change that spin–orbit coupling makes to the gap is from HSE06 made self-consistent with it.", "Coordinates of k are in the reciprocal axes of the conventional cell.", "The remaining notes are on the crystal's structure and ground state.", "r²SCAN binds monovalent Cu in oxides too weakly against divalent Cu and the metal, by about 0.1 eV for each Cu atom in our test against measurement. So it makes Cu₂O unstable against CuO and Cu, though the real one is stable."], "values": {"band_gap_eV": 1.39, "gap_type": "indirect, but nearly direct", "valence_top_at": "zone-boundary point k = (1, 0, 0)", "conduction_bottom_at": "near k = (0.01, 0, 0.53)", "least_direct_gap_eV": 1.4, "least_direct_gap_at": "near k = (0.01, 0, 0.53)", "band_gap_with_spin_orbit_eV": 1.25, "conduction_bottom_with_spin_orbit_at": "near k = (0.07, 0.05, 0.54)", "least_direct_gap_with_spin_orbit_eV": 1.27}, "structure": {"cell": {"a": 7.009, "c": 6.338}, "sites": [["Bi", "2a", 0, 0, 0], ["Cu", "2c", 0, 0.5, 0.25], ["Cr", "2b", 0, 0, 0.5], ["Cr", "2d", 0, 0.5, 0.75], ["O", "8i", 0.1882, 0, 0.6612], ["O", "8i", 0.3158, 0, 0.0917]], "relaxed_in": "r²SCAN+U (U = 1 eV on Cr)", "starting_structure": "a calculated one from the Alexandria database"}, "ground_state": {"method": "r²SCAN+U", "program": "dft", "energy_above_hull_meV_per_atom": 96, "band_gap_eV": 0.5, "band_gap_with_spin_orbit_eV": 0.4, "magnetic_order": "none"}, "notes_on_the_results": {"notes": ["The coupling changes the ground state's gap by at most a third, and on average narrows its direct gaps by under a third of the least one, so the bands are taken not to be inverted by it."]}, "run_times": {"this_property": ["HSE06 single point with band energies, 2 runs (12 atoms, 5×5×5 k-mesh, bands at 5 k-points): 29 to 31 s each on 16 vCPUs (AMD EPYC).", "r²SCAN single point, 2 runs (12 atoms): 12 s (4×4×4 k-mesh) and 20 s (256 k-points) on 4 vCPUs (AMD EPYC).", "r²SCAN single point with band energies, 3 runs (12 atoms, 192 k-points): from 24 s (bands at 96 k-points) to 27 s (bands at 34 k-points) on 4 vCPUs, summing to 75 s.", "r²SCAN+SOC single point with band energies (12 atoms, 72 k-points, with a search for the band edges over many further k-points): 15 s on 16 vCPUs (AMD EPYC).", "HSE06+SOC single point with band energies (12 atoms, 5×5×5 k-mesh, bands at 4 k-points): 2.6 min on 32 vCPUs (AMD EPYC).", "Together these used 1.8 vCPU-hours.", "Of these, the runs added for a hybrid functional (methods run: HSE06) used 8.3 vCPU-minutes.", "Of these, the runs added for HSE06 with spin–orbit coupling (methods run: r²SCAN, HSE06, r²SCAN+SOC, HSE06+SOC) used 1.7 vCPU-hours.", "A calculation may also rest on runs that weren't added for it."]}}